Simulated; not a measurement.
{"subject": "SiGe with Sn on 3.12% of the Ge sites (7.3×10²⁰ cm⁻³)", "series": ["Dopants on 3.12% of the Ge sites of SiGe (7.3×10²⁰ cm⁻³)", "Sn on Ge in SiGe"], "host": {"name": "SiGe", "space_group": "F-43m", "conventional_vectors_ang": {"a": [5.547, 0.0, 0.0], "b": [0.0, 5.547, 0.0], "c": [0.0, 0.0, 5.547]}, "about": "Its lattice was relaxed beforehand in our DFT code, with r²SCAN. It's an ordered model of an alloy whose real crystals are usually disordered.", "conduction_edge_at": "0.83 of the way from Γ to X", "valence_edge_at": "Γ"}, "cell": {"about": "One neutral dopant in a periodic cell with the undoped lattice, so the dopants form an ordered array, all of them substitutional, with no pairs, clusters or compensating defects. It doesn't show whether so much can be dissolved, or how much of it would be active in a real sample. In particular, one neutral dopant can't form a negative DX centre by taking another's electron.", "formula": "Ge31Si32Sn", "nearest_dopants_apart_ang": 11.1, "vectors_ang": [[11.094, 0.0, 0.0], [0.0, 11.094, 0.0], [0.0, 0.0, 11.094]]}, "structure": {"method": "r²SCAN in VASP 6.6.1 (our patched build), on a k-mesh of 3×3×3, through Γ, with our own optimiser. PBEsol first relaxed 6 starts with no symmetry in a cell of 64 atoms: the dopant on its site, with its neighbours moved out or in, with a bond broken in either of two ways, and shaken. r²SCAN then relaxed the lowest few there, each with the symmetry that it nearly had, and the best once more with no symmetry and a bond stretched. A form with less symmetry is taken only if it's lower by about 0.03 eV. In r²SCAN, a dopant whose valence differs from the replaced atom's began with a moment, and unless one is given lost it, or was lower without it. A hybrid's own relaxation, which wasn't run, might trap a carrier that this leaves free.", "site": "Ge site, beside 4 Si", "point_group": "-43m", "keeps_the_site's_symmetry": true, "dopant's_move_ang": 0.0, "bonds_ang": ["Si 2.532", "Si 2.532", "Si 2.532", "Si 2.532"], "the_replaced_atom's_bonds_ang": ["Si 2.402", "Si 2.402", "Si 2.402", "Si 2.402"], "atoms_near_the_dopant_ang": ["Sn 0.000 0.000 0.000", "Si -1.462 -1.462 1.462", "Si -1.462 1.462 -1.462", "Si 1.462 -1.462 -1.462", "Si 1.462 1.462 1.462", "Ge 0.001 2.796 2.796", "Ge -0.001 2.796 -2.796", "Ge -0.001 -2.796 2.796", "Ge 0.001 -2.796 -2.796", "Ge 2.796 0.001 2.796", "Ge 2.796 -0.001 -2.796", "Ge 2.796 2.796 0.001", "Ge 2.796 -2.796 -0.001", "Ge -2.796 -0.001 2.796", "Ge -2.796 0.001 -2.796", "Ge -2.796 2.796 -0.001", "Ge -2.796 -2.796 0.001"]}, "lattice_strain": {"method": "r²SCAN in VASP 6.6.1 (our patched build): the doped cell's stress, less the undoped cell's and corrected for the plane waves' cutoff and the forces left on its atoms, over the host's stiffness. This is the strain that would free the cell, to first order, averaged over the dopant's orientations. It includes the free carriers' own effect. The bands below are at the undoped lattice, and the gap's further change is the undoped host's under this strain, in r²SCAN.", "known_error": "Against measured lattices, for 17 dopants in Si, Ge, diamond, GaAs, GaSb and two oxides, the median error in the strain over the dopants' density was 0.25 Å³, or 9%, with every sign right, which passed our check. In those oxides, Nb's in SrTiO₃ was 1% too large, and Sn's in In₂O₃ 37% too small. It has no layered host.", "mean_linear_strain_percent": 0.259, "linear_strain_over_the_dopants'_density_ang3": 3.54, "gap's_further_change_eV": 0.012}, "bands": {"method": "Each method is a self-consistent run in VASP 6.6.1 (our patched build) on the structure above, with a Gaussian smearing of 0.08 eV and no spin–orbit coupling. Our own script unfolds its orbitals by projecting them on the host's Bloch states. A doped cell's band edge is where most of the weight of the host's edge state has gone, so the dopant's own states may lie in the gap beyond it. Where the dopant splits degenerate states, an edge or valley is the mean of those that fold onto one k-point of the cell. Changes are from the same cell with no dopant, and an edge's own shift is against the mean potential at the cores of the host's atoms beyond the dopant's neighbours. A share on an atom is that of the weight within all the atoms' spheres. Carriers count as free where over half of their orbital (or 35%, if that gives a whole number of them) lies on the host's few states nearest the edge, or nearly all on its nearest dozen, and the edge itself holds some. Two filled orbitals that share one such state evenly count as one. The plane waves reach 330 eV, with the PAW files Ge_GW, Si_GW and Sn_d. The array folds host states near the conduction edge onto each other, and the dopant's self-consistent potential mixes them. The scattering potential is the root-mean-square matrix element between those that first become nearly level, about 0.04 eV from the edge and 0.57 Å⁻¹ apart, times the cell's volume. Where a second band is nearly level at the same wavevector, the mean includes the element with it too, which may be zero by symmetry. In the Born approximation the rate of scattering between them goes as its square. It isn't a mobility, and says nothing of scattering between other states. It's left out where the dopant mixes them strongly with further levels.", "known_error": "For 11 isovalent dopants in tetrahedral hosts and In₂O₃, HSE06's change of gap, with the lattice free, always had the measured sign, and a median error of 0.02 eV, or 18% (15 to 34% in the meta-GGAs). It missed our check on the differences between one host's dopants. In our tests on F in ZnO and Al in Si, a cutoff of 620 eV with finer grids moved the meta-GGAs' change of gap, Fermi level and mass by at most 1%. For Al in 54 atoms of Si, a finer k-mesh moved HSE06's by 3%, 1% and under 1%. The array's shape matters. For 147 dopants in two shapes of cell, scaled to one concentration, r²SCAN's change of gap differed by a median of 0.012 eV (28% of it), and for one in ten by over 0.04 eV, or more than its own size.", "HSE06, a screened hybrid": {"k_mesh": "2×2×2, shifted off Γ", "spin": "It was run without spin.", "outcome": "It gives no free carriers.", "undoped_gap_eV": 1.091, "gap_change_eV": -0.023, "conduction_edge": {"shift_eV": 0.001, "weight_kept_percent": 99, "on_the_dopant_percent": 1.9}, "valence_edge": {"shift_eV": 0.024, "weight_kept_percent": 99, "on_the_dopant_percent": 3.1}, "gap_between_the_cell's_filled_and_empty_bands_at_the_k_points_run_eV": 1.067, "next_valleys": [{"band": "conduction", "at": "L", "from_the_edge_when_undoped_eV": 0.427, "change_eV": 0.02}], "conduction_band_at_the_level_that_one_electron_for_each_dopant_would_reach": {"slope_over_the_undoped_band's": 1.0, "at_each_pair_of_k_points": [0.99, 0.99, 1.0, 1.0], "with_only_the_seven_nearest_put_down_to_the_array": 1.0, "with_the_array's_own_slowing": 0.99, "weight_kept_percent": 99, "on_the_dopant_percent": 1.7, "mostly_in_its_shell": "s", "on_the_replaced_atom_when_undoped_percent": 1.7}, "scattering_potential_for_electrons_eV_ang3": 12.0}, "r²SCAN, a meta-GGA": {"k_mesh": "6×6×6, shifted off Γ", "spin": "It was run without spin.", "outcome": "It gives no free carriers.", "undoped_gap_eV": 0.774, "gap_change_eV": -0.023, "conduction_edge": {"shift_eV": 0.002, "weight_kept_percent": 99, "on_the_dopant_percent": 1.8}, "valence_edge": {"shift_eV": 0.025, "weight_kept_percent": 99, "on_the_dopant_percent": 3.1}, "gap_between_the_cell's_filled_and_empty_bands_at_the_k_points_run_eV": 0.75, "next_valleys": [{"band": "conduction", "at": "L", "from_the_edge_when_undoped_eV": 0.421, "change_eV": 0.019}], "conduction_band_at_the_level_that_one_electron_for_each_dopant_would_reach": {"slope_over_the_undoped_band's": 1.0, "at_each_pair_of_k_points": [0.99, 0.99, 1.01, 1.0], "with_only_the_seven_nearest_put_down_to_the_array": 1.0, "with_the_array's_own_slowing": 0.99, "weight_kept_percent": 98, "on_the_dopant_percent": 1.7, "mostly_in_its_shell": "s", "on_the_replaced_atom_when_undoped_percent": 1.6}, "scattering_potential_for_electrons_eV_ang3": 12.0}, "TASK, a meta-GGA made for band gaps": {"k_mesh": "6×6×6, shifted off Γ", "spin": "It was run without spin.", "outcome": "It gives no free carriers.", "undoped_gap_eV": 1.105, "gap_change_eV": -0.028, "conduction_edge": {"shift_eV": 0.0, "weight_kept_percent": 98, "on_the_dopant_percent": 1.7}, "valence_edge": {"shift_eV": 0.028, "weight_kept_percent": 99, "on_the_dopant_percent": 3.2}, "gap_between_the_cell's_filled_and_empty_bands_at_the_k_points_run_eV": 1.077, "next_valleys": [{"band": "conduction", "at": "L", "from_the_edge_when_undoped_eV": 0.541, "change_eV": 0.02}], "conduction_band_at_the_level_that_one_electron_for_each_dopant_would_reach": {"slope_over_the_undoped_band's": 1.0, "at_each_pair_of_k_points": [0.98, 0.99, 1.01, 1.0], "with_only_the_seven_nearest_put_down_to_the_array": 1.0, "with_the_array's_own_slowing": 0.99, "weight_kept_percent": 98, "on_the_dopant_percent": 1.7, "mostly_in_its_shell": "s", "on_the_replaced_atom_when_undoped_percent": 1.6}, "scattering_potential_for_electrons_eV_ang3": 14.0}, "LAK, a meta-GGA made for gaps and bonding": {"k_mesh": "6×6×6, shifted off Γ", "spin": "It was run without spin.", "outcome": "It gives no free carriers.", "undoped_gap_eV": 1.112, "gap_change_eV": -0.025, "conduction_edge": {"shift_eV": 0.002, "weight_kept_percent": 99, "on_the_dopant_percent": 1.8}, "valence_edge": {"shift_eV": 0.026, "weight_kept_percent": 99, "on_the_dopant_percent": 3.3}, "gap_between_the_cell's_filled_and_empty_bands_at_the_k_points_run_eV": 1.087, "next_valleys": [{"band": "conduction", "at": "L", "from_the_edge_when_undoped_eV": 0.451, "change_eV": 0.02}], "conduction_band_at_the_level_that_one_electron_for_each_dopant_would_reach": {"slope_over_the_undoped_band's": 1.0, "at_each_pair_of_k_points": [0.99, 0.99, 1.01, 1.0], "with_only_the_seven_nearest_put_down_to_the_array": 1.0, "with_the_array's_own_slowing": 0.99, "weight_kept_percent": 98, "on_the_dopant_percent": 1.7, "mostly_in_its_shell": "p", "on_the_replaced_atom_when_undoped_percent": 1.7}, "scattering_potential_for_electrons_eV_ang3": 11.0}, "agreement": "The methods agree on the number of free carriers. At the undoped lattice the gap narrows in HSE06, r²SCAN, TASK and LAK."}, "run_times": ["PBEsol relaxation of a doped cell in VASP, 6 runs (64 atoms): 188 to 416 s each on 8 vCPUs (AMD EPYC).", "r²SCAN relaxation of a doped cell in VASP (64 atoms): 266 s on 16 vCPUs (AMD EPYC).", "r²SCAN relaxation of a doped cell in VASP (64 atoms): 691 s on 32 vCPUs (AMD EPYC).", "r²SCAN stress of the doped cell in VASP (64 atoms): 568 s on 16 vCPUs (AMD EPYC).", "r²SCAN stress of the undoped cell in VASP (64 atoms): 574 s on 16 vCPUs (AMD EPYC).", "r²SCAN bands of the doped cell in VASP (64 atoms): 517 s on 16 vCPUs (Intel Xeon).", "r²SCAN bands of the undoped cell in VASP (64 atoms): 574 s on 16 vCPUs (AMD EPYC).", "TASK bands of the doped cell in VASP (64 atoms): 733 s on 16 vCPUs (AMD EPYC).", "TASK bands of the undoped cell in VASP (64 atoms): 514 s on 16 vCPUs (AMD EPYC).", "LAK bands of the doped cell in VASP (64 atoms): 751 s on 16 vCPUs (AMD EPYC).", "LAK bands of the undoped cell in VASP (64 atoms): 354 s on 16 vCPUs (AMD EPYC).", "HSE06 bands of the doped cell in VASP (64 atoms): 1,475 s on 32 vCPUs (AMD EPYC).", "HSE06 bands of the undoped cell in VASP (64 atoms): 912 s on 32 vCPUs (AMD EPYC)."]}